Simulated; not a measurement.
{"material": "amorphous SiO₂/largely crystalline HfO₂ with an oxide layer of 50% B and 50% Sc", "family": "dipole layers between amorphous silica and largely crystalline hafnia", "design": {"dopant": "B", "codopant": "Sc", "share": 50}, "added_cations_1e14_per_cm2": {"B": 3.63, "Sc": 3.63}, "method": "Learned potentials made this structure. NEP89 quenched the two films, and PET-MAD relaxed them, and then, with every mass set to 25 u, melted the middle of the stack at 5000 K, held it at 3200 K for 4.5 ps, cooled it to 1400 K in 9 ps and then to 100 K, and relaxed it. r²SCAN at 500 eV (PAW, Γ point, dipole correction) then relaxed it for up to 12 steps, towards 0.12 eV/Å. Atoms tagged 0 stayed where the potentials put them, and those tagged 2 moved as one body. The undoped stacks' and crystalline oxides' values were calculated beforehand in the DFT code, with the same PAW files. A threshold shift is the vacuum step of a blank, which is the same stack with a layer of HfO₂, less this stack's.", "check_against_measurements": "This method missed its check: for six elements, differences between mean shifts were 0.32 V off, where 0.25 was allowed and predicting no change gives 0.44. That supports a large change's direction, and not its size. The other quantities are unchecked. No measured shift was compared for B. Measured with Sc alone, in other stacks: −0.05 V for a whole film of its oxide, with fixed charge taken out (Adachi et al., ECS Transactions 11(4), 157, 2007).", "limits": "There is no silicon channel, gate metal or fixed charge, and the layer was put at the interface by hand. The potentials have no explicit long-range electrostatics. PET-MAD's energies favour large dipoles more than r²SCAN's do, so it probably exaggerates differences between layers. The slab's free faces can set its gap. The melt's height is fixed by an assumed volume for each oxide, which the added thickness mostly repeats.", "note": "This is one small glass. Its step scatters from glass to glass by 0.6 to 1.2 V, depending on the layer, so only the mean of many is a prediction. A state's shares are as the DFT code divides it among the atoms, and another division would give other shares.", "zero_of_the_shifts": "The blank only adds HfO₂ to HfO₂, which should shift nothing, yet its vacuum step lies 0.26 ± 0.05 V from that of the stack with no layer, for an unknown cause. So the zero of these shifts is unsure by about that much, and those from the blank were mostly more negative than the measured ones. This layer's mean shift is negative from the blank and positive from the stack with no layer, so the calculation doesn't show which way it moves a threshold.", "threshold_shift_of_all_cells_V": {"mean": -0.208, "standard_error": 0.075, "cells": 126, "mean_from_the_stack_with_no_layer": 0.061}, "r2SCAN": {"vacuum_step_hafnia_less_silica_eV": -1.164, "slab_gap_eV": 4.352, "highest_filled_state_shares": {"O": 0.94, "Si": 0.0, "Hf": 0.02, "B": 0.01, "Sc": 0.02}, "lowest_empty_state_shares": {"O": 0.35, "Si": 0.01, "Hf": 0.41, "B": 0.01, "Sc": 0.23}, "threshold_shift_V": 0.166, "largest_force_left_eV_per_angstrom": 0.107, "dopants": {"B": {"effective_coordination_number": 2.96, "oxygen_bond_angstrom": 1.372, "share_of_its_oxygens_on_Si": 0.08, "share_of_its_oxygens_on_Hf": 0.75}, "Sc": {"effective_coordination_number": 4.76, "oxygen_bond_angstrom": 2.058, "share_of_its_oxygens_on_Si": 0.39, "share_of_its_oxygens_on_Hf": 0.67}}, "Si_O_Si_bridges": 41, "oxygens_on_one_Si": 14, "O_O_bonds": 0}, "structure_from_the_learned_potentials": {"cell_angstrom": [10.5, 10.5, 29.0], "elements": "O O Si Si Si Si O Si O O O Si O O O O O O O O Si Si Si Si O O O O O O O Si O O O O O O Si O Si O O O Si Si Si Si O O Si Si Si O O O Si O O O O O O Si Si Si O O O O O O Hf O O O Hf O Hf O O Hf Hf O Hf O O O O Hf O Hf Hf O O O O O O O O O O O O O O O O Hf O O Hf Hf O Hf O O O O Hf Hf Hf O Hf Hf Hf Hf O O O O O O Hf O O O O Hf Hf O O Hf B O O Sc O O Sc O O O O O B O B B Sc O Sc O", "tags": "01000011111001110101001001000010001001101101101111101111101100010011000011211122222122212221112211222121211111121222211212121221121122211211212111111111111111111111", "positions_angstrom": [[1.488, 1.186, 7.086], [3.646, 1.65, 9.824], [5.208, 3.607, 6.43], [2.001, 6.512, 8.65], [0.108, 1.765, 7.78], [2.524, 10.424, 6.86], [9.001, 2.804, 11.078], [0.254, 6.825, 16.606], [0.986, 1.511, 15.696], [2.904, 10.019, 13.27], [5.316, 0.286, 12.722], [10.142, 4.735, 8.08], [2.964, 9.984, 8.378], [9.227, 0.072, 10.405], [4.142, 9.75, 10.656], [6.284, 4.485, 16.012], [0.076, 7.246, 5.286], [8.759, 7.771, 13.035], [6.92, 10.474, 6.298], [4.864, 8.222, 12.769], [5.449, 0.636, 6.632], [6.545, 5.991, 6.571], [2.938, 3.75, 12.994], [3.738, 6.014, 6.294], [5.057, 3.62, 8.046], [5.947, 1.915, 10.746], [7.717, 6.801, 5.815], [5.443, 2.107, 5.953], [2.614, 6.814, 5.462], [1.752, 9.341, 5.928], [2.336, 6.883, 10.189], [5.653, 4.68, 9.109], [9.348, 0.839, 7.271], [1.266, 7.563, 7.654], [8.637, 7.895, 10.476], [9.539, 5.99, 7.259], [3.376, 6.123, 7.88], [2.214, 7.39, 12.834], [8.365, 4.221, 10.597], [9.103, 8.836, 6.401], [4.223, 9.649, 12.313], [0.264, 1.794, 9.408], [10.342, 3.314, 7.3], [9.452, 7.06, 15.725], [6.451, 0.674, 11.632], [9.23, 7.217, 6.215], [4.521, 2.741, 10.661], [5.429, 7.171, 13.896], [4.45, 4.332, 10.187], [9.174, 4.608, 9.301], [9.936, 1.473, 10.797], [4.172, 0.146, 9.257], [1.755, 6.414, 11.662], [6.851, 4.164, 10.077], [8.406, 5.432, 11.681], [0.156, 6.538, 11.515], [9.101, 6.917, 11.709], [7.96, 9.428, 8.495], [0.233, 1.083, 12.15], [6.81, 9.85, 10.786], [6.523, 4.466, 6.004], [3.907, 4.44, 5.867], [3.986, 0.092, 6.112], [8.196, 9.396, 10.072], [1.427, 7.761, 6.038], [8.323, 10.082, 7.069], [7.762, 1.098, 12.453], [2.225, 4.895, 12.09], [5.176, 6.732, 6.104], [1.083, 5.178, 8.69], [6.45, 5.825, 8.222], [5.37, 0.556, 8.251], [7.248, 1.875, 19.703], [5.747, 5.558, 20.08], [7.482, 4.218, 21.892], [9.069, 7.878, 19.397], [5.158, 7.868, 16.68], [9.304, 5.451, 20.003], [7.482, 7.999, 23.271], [0.487, 6.752, 21.689], [3.982, 4.224, 21.901], [5.732, 5.334, 22.175], [3.98, 8.002, 23.276], [6.393, 7.646, 18.211], [5.732, 0.09, 22.183], [0.482, 4.223, 21.901], [9.232, 1.453, 23.663], [5.407, 1.676, 16.8], [2.231, 1.458, 23.671], [3.982, 2.754, 23.294], [5.732, 1.455, 23.661], [0.546, 6.815, 19.579], [7.436, 6.499, 19.447], [3.801, 0.342, 17.937], [2.232, 9.15, 23.707], [2.232, 3.902, 23.714], [3.045, 3.159, 19.13], [0.423, 0.054, 18.106], [9.228, 3.898, 23.713], [0.485, 9.477, 21.891], [3.974, 1.505, 21.708], [7.642, 5.079, 17.926], [2.23, 6.708, 23.654], [3.776, 4.301, 14.294], [7.48, 1.5, 21.706], [0.389, 2.646, 17.776], [9.161, 2.744, 19.737], [5.782, 0.455, 20.1], [6.975, 2.22, 14.438], [1.269, 0.803, 13.798], [7.764, 0.624, 18.223], [3.97, 6.753, 21.69], [9.179, 9.541, 18.334], [0.484, 8.0, 23.276], [5.734, 9.146, 23.703], [2.232, 0.096, 22.188], [7.482, 9.473, 21.884], [2.209, 0.521, 19.952], [1.961, 8.23, 19.666], [3.98, 9.477, 21.891], [3.948, 4.899, 19.322], [0.482, 2.753, 23.295], [4.085, 1.571, 19.615], [9.233, 6.703, 23.643], [2.147, 9.472, 18.228], [9.232, 5.334, 22.175], [2.232, 5.34, 22.18], [7.279, 0.951, 16.317], [4.136, 6.958, 14.958], [5.735, 3.9, 23.713], [1.527, 6.575, 15.636], [3.209, 8.617, 16.721], [5.73, 6.706, 23.641], [0.484, 1.505, 21.708], [7.482, 2.751, 23.291], [2.143, 5.536, 20.02], [9.364, 0.193, 20.09], [9.231, 9.143, 23.701], [0.198, 5.678, 17.769], [9.074, 8.744, 14.722], [9.233, 0.09, 22.184], [8.385, 9.51, 16.512], [7.48, 6.747, 21.687], [0.339, 1.504, 19.551], [1.139, 2.586, 16.545], [4.173, 2.977, 12.236], [6.412, 7.874, 15.012], [9.447, 4.09, 18.326], [5.601, 9.929, 16.547], [0.47, 8.139, 17.588], [3.02, 5.199, 15.956], [5.957, 5.775, 13.33], [5.63, 2.985, 19.46], [0.497, 9.35, 14.53], [1.951, 2.599, 13.437], [1.935, 3.646, 16.303], [7.184, 4.166, 16.951], [8.416, 0.418, 14.582], [4.862, 0.471, 17.056], [7.738, 1.3, 13.78], [5.8, 4.021, 14.179], [4.058, 5.84, 17.583], [2.327, 8.179, 14.556], [7.893, 2.96, 17.062]]}, "structure_after_r2SCAN": {"cell_angstrom": [10.5, 10.5, 29.0], "elements": "O O Si Si Si Si O Si O O O Si O O O O O O O O Si Si Si Si O O O O O O O Si O O O O O O Si O Si O O O Si Si Si Si O O Si Si Si O O O Si O O O O O O Si Si Si O O O O O O Hf O O O Hf O Hf O O Hf Hf O Hf O O O O Hf O Hf Hf O O O O O O O O O O O O O O O O Hf O O Hf Hf O Hf O O O O Hf Hf Hf O Hf Hf Hf Hf O O O O O O Hf O O O O Hf Hf O O Hf B O O Sc O O Sc O O O O O B O B B Sc O Sc O", "tags": "01000011111001110101001001000010001001101101101111101111101100010011000011211122222122212221112211222121211111121222211212121221121122211211212111111111111111111111", "positions_angstrom": [[1.488, 1.186, 7.086], [3.591, 1.658, 9.793], [5.208, 3.607, 6.43], [2.001, 6.512, 8.65], [0.108, 1.765, 7.78], [2.524, 10.424, 6.86], [9.006, 2.836, 11.035], [0.216, 6.989, 16.53], [0.892, 1.674, 15.632], [2.878, 10.124, 13.254], [5.3, 0.376, 12.698], [10.142, 4.735, 8.08], [2.964, 9.984, 8.378], [9.235, 0.066, 10.424], [4.142, 9.788, 10.66], [6.201, 4.678, 15.955], [0.076, 7.246, 5.286], [8.728, 7.84, 12.998], [6.92, 10.474, 6.298], [4.841, 8.327, 12.75], [5.449, 0.636, 6.632], [6.545, 5.991, 6.571], [2.959, 3.81, 12.95], [3.738, 6.014, 6.294], [5.057, 3.62, 8.046], [5.897, 1.912, 10.634], [7.717, 6.801, 5.815], [5.443, 2.107, 5.953], [2.614, 6.814, 5.462], [1.752, 9.341, 5.928], [2.317, 6.92, 10.176], [5.653, 4.68, 9.109], [9.348, 0.839, 7.271], [1.266, 7.563, 7.654], [8.628, 7.894, 10.452], [9.539, 5.99, 7.259], [3.376, 6.123, 7.88], [2.233, 7.461, 12.801], [8.364, 4.256, 10.59], [9.103, 8.836, 6.401], [4.196, 9.744, 12.312], [0.257, 1.787, 9.402], [10.342, 3.314, 7.3], [9.401, 7.202, 15.661], [6.42, 0.724, 11.578], [9.23, 7.217, 6.215], [4.478, 2.756, 10.606], [5.416, 7.287, 13.867], [4.424, 4.358, 10.154], [9.149, 4.648, 9.284], [9.916, 1.492, 10.781], [4.172, 0.146, 9.257], [1.754, 6.47, 11.655], [6.835, 4.19, 10.112], [8.42, 5.451, 11.688], [0.152, 6.582, 11.548], [9.093, 6.947, 11.707], [7.96, 9.428, 8.495], [0.196, 1.152, 12.151], [6.814, 9.869, 10.795], [6.523, 4.466, 6.004], [3.907, 4.44, 5.867], [3.986, 0.092, 6.112], [8.192, 9.402, 10.072], [1.427, 7.761, 6.038], [8.323, 10.082, 7.069], [7.704, 1.236, 12.379], [2.231, 4.95, 12.061], [5.176, 6.732, 6.104], [1.083, 5.178, 8.69], [6.45, 5.825, 8.222], [5.37, 0.556, 8.251], [7.181, 2.073, 19.597], [5.683, 5.762, 19.982], [7.407, 4.425, 21.788], [9.013, 8.062, 19.303], [5.101, 8.049, 16.614], [9.232, 5.637, 19.911], [7.408, 8.206, 23.167], [0.413, 6.959, 21.586], [3.908, 4.43, 21.798], [5.658, 5.541, 22.072], [3.906, 8.208, 23.173], [6.319, 7.866, 18.152], [5.658, 0.297, 22.08], [0.408, 4.429, 21.798], [9.157, 1.66, 23.56], [5.34, 1.862, 16.68], [2.157, 1.664, 23.568], [3.907, 2.96, 23.191], [5.658, 1.662, 23.558], [0.484, 7.008, 19.49], [7.368, 6.7, 19.359], [3.726, 0.534, 17.821], [2.158, 9.357, 23.604], [2.158, 4.109, 23.611], [2.979, 3.352, 19.016], [0.349, 0.245, 18.006], [9.154, 4.105, 23.609], [0.41, 9.683, 21.788], [3.9, 1.711, 21.605], [7.583, 5.292, 17.835], [2.156, 6.914, 23.551], [3.797, 4.389, 14.23], [7.406, 1.707, 21.602], [0.325, 2.846, 17.691], [9.089, 2.934, 19.64], [5.712, 0.654, 19.984], [6.996, 2.393, 14.367], [1.235, 0.9, 13.784], [7.702, 0.799, 18.124], [3.896, 6.959, 21.587], [9.114, 9.724, 18.246], [0.41, 8.207, 23.172], [5.66, 9.353, 23.599], [2.158, 0.303, 22.085], [7.408, 9.68, 21.781], [2.138, 0.711, 19.847], [1.898, 8.428, 19.563], [3.906, 9.684, 21.788], [3.881, 5.091, 19.253], [0.408, 2.96, 23.192], [4.011, 1.765, 19.51], [9.159, 6.91, 23.54], [2.071, 9.664, 18.124], [9.158, 5.54, 22.072], [2.157, 5.547, 22.076], [7.216, 1.098, 16.229], [4.12, 7.061, 14.914], [5.661, 4.106, 23.61], [1.495, 6.723, 15.574], [3.151, 8.8, 16.608], [5.656, 6.912, 23.538], [0.409, 1.712, 21.605], [7.408, 2.958, 23.188], [2.065, 5.725, 19.925], [9.29, 0.386, 19.99], [9.156, 9.35, 23.598], [0.152, 5.86, 17.701], [9.021, 8.872, 14.66], [9.159, 0.297, 22.081], [8.312, 9.659, 16.431], [7.406, 6.953, 21.584], [0.267, 1.694, 19.448], [1.053, 2.772, 16.456], [4.177, 3.016, 12.187], [6.386, 8.024, 14.97], [9.373, 4.293, 18.238], [5.527, 10.112, 16.433], [0.419, 8.327, 17.477], [2.998, 5.34, 15.871], [5.967, 5.914, 13.278], [5.562, 3.183, 19.368], [0.457, 9.457, 14.49], [1.982, 2.653, 13.394], [1.838, 3.83, 16.18], [7.107, 4.359, 16.89], [8.384, 0.551, 14.496], [4.788, 0.662, 16.945], [7.718, 1.445, 13.702], [5.818, 4.161, 14.119], [3.976, 6.028, 17.518], [2.3, 8.31, 14.509], [7.799, 3.149, 17.013]]}, "run_times": ["melt and quench of 2 cells with the learned potential PET-MAD, 64 runs (164 atoms): 2,344 to 6,112 s each on 4 vCPUs (AMD EPYC, Intel Xeon).", "r²SCAN relaxation, 128 runs (164 atoms): 100 to 1,274 s each on 16 vCPUs (AMD EPYC, Intel Xeon).", "HSE06 single point, 4 runs (164 atoms): 484 to 896 s each on 16 vCPUs (AMD EPYC, Intel Xeon)."]}